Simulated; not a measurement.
{"material": "amorphous Si₂₅Se₆₀Te₁₅", "family": "infrared chalcogenide glasses", "design": {"base": "Se", "second": "Te", "second_percent": 15, "third": "Si", "third_percent": 25, "fourth": null, "fourth_percent": 0}, "nominal_atomic_percent": {"Se": 60.0, "Si": 25.0, "Te": 15.0}, "method": "One cell of this glass, which learned potentials quenched from the melt and DFT then relaxed. One cell's values scatter about the glass's. The melts were cooled under a load, which was chosen to bring six trial glasses near their measured densities. So fast a quench leaves more disorder than a real glass has, and the composition may really crystallise or unmix. VASP then calculated the cells in r²SCAN+rVV10 at one k-point, without spin. A learned potential proposes how the ions follow a strain or a field, and directions in which it slides are pinned. That can leave one cell's modulus a fifth too high. The moduli are Voigt's averages, an upper bound. Neighbours are counted within 0.4 Å of the sum of their covalent radii but not across four-membered rings, and their means are over the atoms. The mean bond length averages each kind of bond's median. The formation energy is from the elements' crystals and molecules, with no correction. The electrons' responses are plain r²SCAN's. The spectrum is of independent electrons on a finer mesh, with the empty bands raised by HSE06's shift. Tauc's line is fitted where α is 100,000 to 400,000 per cm. The index is at 1550 nm, from that spectrum alone. The index leaves out the defects' absorption, below the Tauc gap or under 0.25 eV in r²SCAN. A nearly gapless cell's index can be a fifth from the others'.", "check_against_measurements": {"summary": "Against measurements on chalcogenide films and glasses, this method's mean error, and its root-mean-square error in a change, were: density 3% low and 4% (32 cases, and 1 with no value); Young's modulus 14% low and 20% (32 cases); index 7% high and 11% (18 cases); dielectric constant κ 4% high and 24% (8 cases, and 2 with no value); Tauc gap 22% low and 29% (27 cases). Over amorphous materials of all sorts, they were 1% high and 2% for 50 bond lengths, and 1% high and 13% for 53 coordination numbers. Between like materials the Tauc gap did no better than predicting no change. There were too few cases to judge dielectric constant κ. No formation energy or thermal conductivity was compared.", "properties": {"density": {"bar": "met", "least_change_taken_as_resolved": "10%"}, "Young's modulus": {"bar": "missed, with an error in a change of 20%, against a bar of 13% and 44% for predicting no change", "least_change_taken_as_resolved": "22%"}, "refractive index": {"bar": "missed, with an error in a change of 11%, against a bar of 3.5% and 22% for predicting no change", "least_change_taken_as_resolved": "13%"}, "mean bond length": {"bar": "missed, with an error in a change of 2.7% among films, against a bar of 2% and 22% for predicting no change", "least_change_taken_as_resolved": "4%"}, "mean coordination number": {"bar": "missed, with an error in a change of 13% (15% among films), against a bar of 10% and 69% for predicting no change", "least_change_taken_as_resolved": "17%"}}, "failed": {"Tauc gap, between like materials": "an error in a change of 29%, against a bar of 9% and 24% for predicting no change"}}, "atoms_in_the_cell": {"Se": 60, "Si": 25, "Te": 15}, "density_g_per_cm3": 3.905, "youngs_modulus_gpa": 14.746, "mean_coordination": 2.5, "mean_bond_length_angstrom": 2.356, "formation_energy_ev_per_atom": -0.28, "static_dielectric_constant": 7.469, "refractive_index": 2.39, "tauc_gap_ev": 1.619, "bulk_modulus_gpa": 11.163, "shear_modulus_gpa": 5.761, "electronic_dielectric_constant": 5.742, "hse06_gap_between_levels_at_gamma_ev": 1.815, "failures": [], "structure_from_the_learned_potential": {"cubic_cell_side_angstrom": 14.58, "positions_angstrom": {"Se": [[10.828, 6.922, 0.388], [5.852, 3.048, 3.37], [8.914, 2.304, 0.165], [5.677, 1.862, 13.37], [8.241, 5.576, 12.704], [1.204, 5.185, 1.761], [4.153, 12.736, 7.646], [8.688, 10.676, 1.857], [1.26, 10.467, 6.683], [2.806, 2.48, 11.256], [13.187, 12.722, 4.761], [7.575, 3.406, 6.8], [6.497, 10.309, 2.587], [4.228, 13.172, 11.745], [11.533, 4.091, 12.431], [8.781, 12.992, 1.299], [14.466, 3.124, 13.315], [4.452, 9.965, 5.174], [0.105, 5.188, 10.298], [12.404, 2.958, 1.235], [3.905, 9.523, 9.197], [4.347, 1.383, 6.426], [0.729, 14.324, 12.808], [12.819, 11.943, 11.757], [4.906, 9.726, 13.339], [9.671, 10.776, 13.216], [6.077, 13.431, 4.332], [2.049, 7.301, 13.397], [10.009, 5.627, 5.386], [9.572, 11.956, 5.408], [9.798, 4.893, 9.197], [11.406, 7.517, 11.357], [0.424, 14.436, 7.16], [5.067, 13.071, 0.542], [0.131, 9.108, 9.92], [8.282, 8.929, 12.852], [7.824, 13.815, 12.535], [5.945, 4.313, 9.871], [0.442, 1.31, 3.742], [1.364, 12.349, 9.889], [8.139, 8.215, 9.606], [2.403, 12.855, 4.15], [10.902, 3.827, 2.858], [8.664, 2.187, 10.874], [1.608, 3.203, 7.903], [7.771, 10.74, 6.365], [13.712, 1.559, 10.047], [4.459, 4.927, 6.475], [2.826, 1.662, 0.552], [6.091, 6.791, 3.901], [4.738, 5.364, 0.682], [3.034, 8.542, 1.935], [11.552, 7.94, 7.865], [0.848, 6.864, 6.925], [1.834, 11.192, 14.078], [7.488, 14.224, 7.796], [8.888, 0.912, 4.472], [11.657, 0.468, 13.092], [12.744, 4.207, 7.226], [12.583, 11.386, 8.082]], "Si": [[5.621, 3.127, 5.657], [13.951, 11.267, 9.931], [5.673, 14.16, 13.218], [9.804, 7.258, 12.956], [3.074, 11.612, 5.949], [9.179, 14.064, 6.263], [13.006, 13.341, 6.956], [0.553, 13.959, 4.927], [1.805, 10.314, 8.917], [7.885, 1.473, 12.878], [3.987, 11.802, 13.556], [1.744, 1.789, 13.175], [13.644, 1.237, 12.301], [5.611, 14.071, 6.468], [2.751, 6.545, 0.858], [6.319, 11.171, 4.675], [4.879, 5.089, 2.963], [0.171, 4.965, 8.005], [2.922, 9.201, 14.34], [0.908, 3.039, 10.069], [11.938, 6.191, 6.431], [10.147, 7.13, 9.48], [11.065, 2.489, 14.024], [9.535, 4.228, 11.365], [6.382, 5.105, 7.785]], "Te": [[11.107, 2.253, 4.855], [0.717, 0.239, 1.402], [13.116, 10.057, 2.297], [2.96, 7.131, 9.638], [8.141, 6.853, 2.271], [13.753, 7.065, 4.937], [13.073, 8.254, 0.292], [10.838, 13.733, 2.546], [2.536, 5.32, 3.965], [12.733, 12.484, 0.942], [7.119, 7.468, 7.367], [4.99, 6.257, 11.205], [10.469, 11.435, 10.861], [9.813, 7.898, 4.116], [11.125, 0.35, 7.65]]}}, "structure_relaxed_by_dft": {"cubic_cell_side_angstrom": 14.624, "positions_angstrom": {"Se": [[10.861, 6.944, 0.35], [5.846, 3.037, 3.348], [8.965, 2.305, 0.164], [5.702, 1.907, 13.467], [8.278, 5.613, 12.687], [1.217, 5.161, 1.781], [4.159, 12.764, 7.645], [8.759, 10.699, 1.954], [1.238, 10.524, 6.699], [2.828, 2.472, 11.303], [13.203, 12.766, 4.842], [7.589, 3.421, 6.795], [6.537, 10.296, 2.581], [4.179, 13.262, 11.847], [11.578, 4.107, 12.474], [8.811, 13.003, 1.287], [14.521, 3.108, 13.327], [4.416, 10.021, 5.141], [0.129, 5.17, 10.309], [12.452, 2.92, 1.228], [3.917, 9.447, 9.107], [4.374, 1.369, 6.405], [0.73, 14.348, 12.827], [13.004, 11.814, 11.935], [4.879, 9.804, 13.416], [9.609, 10.889, 13.377], [6.086, 13.453, 4.324], [2.081, 7.324, 13.422], [10.102, 5.638, 5.344], [9.585, 11.998, 5.474], [9.914, 4.878, 9.225], [11.435, 7.59, 11.373], [0.389, 14.524, 7.198], [5.081, 13.134, 0.582], [0.162, 9.109, 9.934], [8.299, 8.986, 12.872], [7.791, 13.887, 12.576], [5.984, 4.351, 9.868], [0.392, 1.318, 3.762], [1.406, 12.353, 9.916], [8.158, 8.19, 9.606], [2.367, 12.906, 4.159], [11.009, 3.855, 2.866], [8.678, 2.208, 10.928], [1.649, 3.175, 7.927], [7.765, 10.773, 6.351], [13.774, 1.544, 10.061], [4.461, 4.922, 6.47], [2.862, 1.641, 0.533], [6.111, 6.819, 3.858], [4.737, 5.363, 0.669], [3.009, 8.534, 1.951], [11.608, 7.917, 7.879], [0.902, 6.844, 6.938], [1.819, 11.245, 14.229], [7.478, 14.236, 7.824], [8.869, 0.926, 4.524], [11.691, 0.467, 13.082], [12.829, 4.189, 7.187], [12.581, 11.468, 8.204]], "Si": [[5.639, 3.129, 5.646], [14.027, 11.277, 9.991], [5.652, 14.242, 13.299], [9.824, 7.319, 12.968], [3.048, 11.665, 5.952], [9.185, 14.118, 6.307], [13.038, 13.386, 7.03], [0.52, 14.017, 4.964], [1.834, 10.311, 8.922], [7.901, 1.504, 12.928], [3.956, 11.876, 13.655], [1.756, 1.765, 13.217], [13.694, 1.222, 12.316], [5.622, 14.094, 6.465], [2.738, 6.543, 0.859], [6.306, 11.195, 4.65], [4.911, 5.101, 2.944], [0.199, 4.941, 8.005], [2.903, 9.234, 14.407], [0.941, 3.016, 10.094], [12.013, 6.189, 6.418], [10.191, 7.13, 9.498], [11.115, 2.486, 14.046], [9.584, 4.245, 11.396], [6.388, 5.125, 7.776]], "Te": [[11.123, 2.244, 4.842], [0.71, 0.26, 1.422], [13.16, 10.179, 2.185], [2.932, 7.09, 9.677], [8.164, 6.862, 2.247], [13.847, 7.133, 4.978], [13.109, 8.251, 0.297], [10.823, 13.832, 2.522], [2.573, 5.357, 3.967], [12.758, 12.649, 0.91], [7.226, 7.453, 7.342], [4.942, 6.242, 11.25], [10.549, 11.732, 11.177], [9.786, 7.923, 4.12], [11.139, 0.385, 7.673]]}}, "run_times": ["melt and quench on a learned NEP in LAMMPS, and an anneal on PET-MAD-S 1.6, 6 runs (100 atoms): 828 to 1,254 s each on 4 vCPUs (AMD EPYC).", "r²SCAN+rVV10 relaxation in VASP, 6 runs (100 atoms): 381 to 926 s each on 16 vCPUs (AMD EPYC, Intel Xeon).", "r²SCAN response to a field in VASP, 4 runs (100 atoms): 1,078 to 2,632 s each on 16 vCPUs (AMD EPYC, Intel Xeon).", "r²SCAN+rVV10 force constants in VASP, 4 runs (100 atoms): 447 to 548 s each on 16 vCPUs (AMD EPYC, Intel Xeon).", "r²SCAN+rVV10 elastic constants in VASP, 6 runs (100 atoms): 773 to 1,281 s each on 16 vCPUs (AMD EPYC, Intel Xeon).", "HSE06 levels in VASP, 4 runs (100 atoms): 130 to 207 s each on 16 vCPUs (AMD EPYC).", "r²SCAN optical spectrum in VASP, 4 runs (100 atoms): 491 to 1,062 s each on 16 vCPUs (AMD EPYC)."]}